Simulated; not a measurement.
{"formula": "MgTa2O6", "space_group": "P4_2/mnm", "property": "point defect", "of": {"defect": "Cl on O's site", "site": ["O", "4f", 0.3106, 0.3106, 0]}, "method": {"name": "r²SCAN supercell at one k-point, searched from several starting structures in PBEsol, corrected for its size, and set against HSE06's band edges", "program": "VASP 6.6.1, with our DFT code for the band edges and the permittivity, and pydefect 0.10.1 for the correction", "known_error": "Twenty donors' levels were 0.15 eV from measured ones on average, but the seven deeper than 0.1 eV were 0.4 off and the worst 1.4; formation energies were 0.5 eV off for Schottky and Frenkel pairs, nearly all in halides, and a like calculation of neutral oxygen vacancies was 0.8 eV off."}, "notes": ["Only the nearest neighbours are listed, so longer bonds may be left out. In such a compound of Ta, HSE06's gap may be too wide as well as too narrow, and the levels' depths err with it. The edges' error also passes into the formation energies of charged states, and of those with a shallow or localised carrier.", "The remaining notes are on the crystal's structure and ground state.", "A real form can lie above another if it is made at high pressure or temperature. DFT can also misrank two forms, as r²SCAN puts rutile above anatase, and hcp Co above bcc.", "In a wide-gap oxide of Ti, V, Nb, Ta, Mo or W, the gap in r²SCAN is typically 0 to 15% below the measured edge of absorption, by our tests."], "caution": "Some of these results are doubtful; see the notes after them.", "values": {"host_band_gap_eV": 4.4, "stable_charges": [1, 0], "further_charges_may_be_stable": true, "transition_levels": [{"charges": "+1/0", "above_valence_band_eV": null, "below_conduction_band_eV": null}], "formation_energy_with_fermi_level_at_valence_band_top_eV": {"+1": -1.73, "0": null, "-1": 7.0}, "formation_energy_with_fermi_level_in_mid_gap_eV": 0.47, "growth_for_these_energies": {"favours_the_defect": "most", "chemical_potentials_from_elements_at_0_K_eV": {"Cl": -2.13, "O": -4.3}, "in_equilibrium_with": ["solid MgCl₂ from the Materials Project", "solid Ta₂Cl₅ from the Materials Project", "solid Ta₄O₅ (structure by analogy)"]}, "unpaired_electrons": {"+1": 0, "0": 1}}, "structure": {"cell": {"a": 4.724, "c": 9.191}, "sites": [["Mg", "2a", 0, 0, 0], ["Ta", "4e", 0, 0, 0.3322], ["O", "4f", 0.3106, 0.3106, 0], ["O", "8j", 0.2977, 0.2977, 0.3244]], "relaxed_in": "r²SCAN", "starting_structure": "a measured one from the Crystallography Open Database"}, "ground_state": {"method": "r²SCAN", "program": "our DFT code", "energy_above_hull_meV_per_atom": 6, "magnetic_order": "none"}, "notes_on_the_results": {"notes": ["Charges from +1 to −1 were calculated, in a supercell of 90 atoms whose images lie 10.3 Å apart. There, at one mean-value k-point, away from Γ, VASP relaxed ten defect structures with PBEsol, and then, with r²SCAN, the best at each charge that the defect held. A relaxation stops, often at its first step in the second functional, once it is predicted to gain under 4 meV more in the first or 8 meV in the second, and that gain is counted. One that runs out of steps may have up to 50 meV left. The size correction (after Kumagai and Oba) uses a static permittivity of 31 to 32 by axis. Of two sites it is on the one that is lowest at a charge of +1, by 0.15 eV in PBEsol. Its other charges were started only there, and on another site its levels may differ.", "Aligned by the mean electrostatic potential, HSE06's valence-band top lies 0.72 eV below r²SCAN's, and its conduction-band bottom 0.31 eV above r²SCAN's, whose gap is 3.37 eV with the supercell's settings. These values leave out spin–orbit coupling, which hardly changes the ground state's gap. Unless it is said below, a deep level stays put while those edges move, so its depth changes by that edge's shift.", "It isn't known whether the defect can turn negative.", "At a charge of +1, it has 1 Mg at 2.24 Å, 2 Ta at 2.43 Å and 1 O at 2.71 Å, where O had 2 Ta at 2.00 Å, 1 Mg at 2.08 Å and 1 O at 2.53 Å. At a charge of 0 the defect has the localised electron. 48% of its orbital is on one Ta, with 23% in all on three more Ta nearby. The first Ta's 5 bonds to O, of 1.87 to 2.00 Å, lengthen by between 0.00 and 0.06 Å, and its bond to Cl, of 2.43 Å, hardly changes.", "The following capture's numbers are only for information, and aren't settled, since the energy of one of its two charges isn't. At a charge of 0 the defect can capture a hole from the valence-band top, which frees 4.22 eV. The atoms then move, by 1.9 amu^½ Å in mass-weighted distance, and give 0.71 eV to phonons, so the emission peaks at 3.51 eV. Of that relaxation, 0.33 eV is the correction for the cell's size, mostly for the ions' polarisation beyond it. The motion and its forces are only those within the cell. By the forces that set off that motion, the phonons' mean energy is 83 meV, and so the Huang–Rhys factor is 8.6. That makes the band 0.57 eV wide at half its height in the cold, and 0.59 eV at 300 K. The two states' parabolas cross 4.4 eV up, which is the classical barrier to capture without light. Any error in HSE06's gap passes into these energies.", "At a charge of −1 the extra electrons spread widely from each of the search's usual starting structures that settled in PBEsol, whose conduction band lies too low. So four distorted starting structures were relaxed again at a k-point where that band lies 0.22 eV higher. The lowest structure that kept those electrons localised was relaxed in r²SCAN at the usual k-point, and kept them there too.", "At a charge of 0 the electron is loosely trapped. In our tests such ones came out up to 1.1 eV deeper than in HSE06, so that charge's energy and levels aren't settled.", "These numbers aren't settled, and are only for information. With the Fermi level at the valence-band top, the formation energy came out at 2.49 eV at a charge of 0. A localised carrier's energy is from an orbital of the distorted cell without it, and moves with its band edge from r²SCAN to HSE06. Counted from the valence-band top, the runs put the level (+1/0) at 4.22 eV.", "Cl₂ and O₂ are taken as no richer than at 1000 K and 1 bar, and all else is at 0 K. With the Fermi level less than 1.73 eV above the valence-band top its energy is below zero, so it would form until it had pushed the Fermi level back.", "The remaining notes are on the crystal's structure and ground state.", "The crystal lies 6 meV per atom above another structure of this formula, one built by analogy with a form of CdTa₂O₆, in space group Pbcn."]}, "run_times": {"this_property": ["Our DFT code, r²SCAN single point (18 atoms, 75 k-points): 5 s on 4 vCPUs (Intel Xeon 6975P-C).", "Our DFT code, HSE06 single point with band energies (18 atoms, 32 k-points, bands at 1 k-point): 23 s on 16 vCPUs (AMD EPYC).", "Our DFT code, r²SCAN single point with band energies (18 atoms, 108 k-points, bands at 4 k-points): 11 s on 4 vCPUs (AMD EPYC).", "Our DFT code, r²SCAN DFPT Γ-point phonons, permittivity and Born charges with their ground state (18 atoms, 75 k-points, further k-points of its own for the field's response): 22 s on 16 vCPUs (AMD EPYC).", "pydefect, finite-size charge corrections, 13 runs: 2 to 3 s each on 4 vCPUs, summing to 32 s.", "Its runs, timed or not, include those on the perfect crystal, and any on an element, but not those behind its hull of competing phases."]}}